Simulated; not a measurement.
{"title": "Cu dissolved in Pd₂Si", "series": ["Cu in silicides, between the sites", "Cu in silicides, on a metal's site", "Cu in silicides, on a non-metal's site", "Guests in Pd₂Si, between the sites", "Guests in Pd₂Si, on the Pd site", "Guests in Pd₂Si, on the Si site"], "method": "Plane-wave PAW DFT in our DFT code, in a neutral periodic cell of the ideal crystal, of fixed size, at 0 K, with no zero-point energy or spin–orbit coupling. The learned potential PET-OMat-S 1.0 proposed starting structures, and gives none of the values. r²SCAN relaxed them with quicker settings: a 2×2×2 k-mesh, a smearing of 0.2 eV, coarser grids, larger cores for a host's late metals, and plane waves that fade out around 390 eV. r²SCAN's energies are single points at those structures, on a 6×6×5 mesh (interpolated from a coarser one) with that cutoff at 450 eV and a search for lower electronic and magnetic states, and are extrapolated from a smearing of 0.1 eV to none. PBEsol, RPBE and optB86b-vdW gave single points on the coarse mesh, with spin only where r²SCAN has moments and with those structures stretched to each one's own lattice, and take r²SCAN's correction for the mesh.", "definitions": "A solution energy is that of putting one guest atom in the crystal, and is positive where that costs energy. The guest comes from face-centred cubic Cu. A removed host atom goes to a reservoir at either of two limits. Each is where the host meets that pure element (face-centred cubic Pd; diamond-cubic Si) or, if that comes first, where the other element's vacancies cost nothing. Each method has its own limits, which are named as in r²SCAN. These are outer bounds, which ignore antisites, the host's other compounds and any that the guest would form. A relaxation volume is by how much the defect would swell the crystal at a fixed shape (which the bulk modulus also assumes), from the cell's pressure. The strain energy is roughly what that swelling would take off the solution energy, and hasn't been taken off. A route's highest saddle includes the making of any vacancy, and so is its activation energy in equilibrium, along its easiest direction. Routes and sites that aren't listed aren't compared, and may be lower.", "known_errors": "These solution energies haven't been checked against measurements. Interstitials' barriers in compounds haven't been checked against measurements. In compounds, activation energies were on average 51% off the measured ones, and 9 of 10 were too high. That misses our mark for the values. In tests, a final mesh 1.6 times as dense moved 9 solution energies by 0.03 eV on average (0.9% of their size, and 0.06 eV at most). Cells of twice the size moved 15 solution energies by 0.05 eV on average (1.4% of their size, and 0.19 eV at most). VASP in our DFT code's place moved 9 solution energies by 0.01 eV on average (0.3% of their size, and 0.03 eV at most).", "doubts": ["Some of these results are doubtful; see the notes after them."], "host": {"name": "Pd₂Si", "structure": "Fe₂P type", "space_group": "P-62m (189)", "r²SCAN lattice constants, Å": [6.468, 6.468, 3.505], "r²SCAN bulk modulus, GPa": 194, "supercell": "108 sites, at least 11.2 Å from their images", "formation energy, eV per atom": {"r²SCAN": -0.69, "PBEsol": -0.76, "RPBE": -0.66, "optB86b-vdW": -0.67}, "r²SCAN mean Bader charges, e": {"Pd": -0.38, "Si": 0.77}, "r²SCAN chemical potentials, in eV from the pure elements'": {"Pd-rich": {"Pd": 0.0, "Si": -2.08}, "Si-rich": {"Pd": -1.04, "Si": 0.0}}}, "sites": {"on the Pd site": {"solution energy, eV": {"against pure Pd": {"r²SCAN": 0.87, "PBEsol": 0.89, "RPBE": 0.83, "optB86b-vdW": 0.87}, "Pd-rich": {"r²SCAN": 0.87, "PBEsol": 0.89, "RPBE": 0.83, "optB86b-vdW": 0.87}, "Si-rich": {"r²SCAN": -0.17, "PBEsol": -0.25, "RPBE": -0.17, "optB86b-vdW": -0.14}}, "agreement": "r²SCAN, PBEsol, RPBE and optB86b-vdW put its value against pure Pd from 0.83 to 0.89 eV, a spread of 7% of r²SCAN's value.", "in r²SCAN": {"guest's nearest atoms' distances, Å": {"Si": [2.44, 2.44, 2.44, 2.44], "Pd": [2.71, 2.71, 2.71, 2.71, 2.72, 2.72, 2.92, 2.92]}, "guest's Bader charge, e": 0.09, "guest's Bader volume, Å³": 11.1, "guest's moment, μB": 0.0, "relaxation volume, Å³": -2.2, "those distances in the perfect crystal, Å": {"Si": [2.41, 2.41, 2.45, 2.45], "Pd": [2.82, 2.82, 2.85, 2.85, 2.85, 2.85, 2.96, 2.96]}, "guest's distance from the site, Å": 0.01, "largest move of a host atom, Å": 0.18, "strain energy of the fixed cell, eV": 0.0, "atoms around the guest (x y z from it, Å)": "Si -1.55 -1.88 0.00; Si 1.69 0.00 1.76; Si 1.68 0.00 -1.76; Si -1.55 1.88 0.00; Pd 0.31 -2.10 1.69; Pd 0.30 2.09 -1.70; Pd 0.31 2.10 1.70; Pd 0.31 -2.10 -1.70; Pd -2.15 0.01 -1.67; Pd -2.15 0.01 1.67; Pd 2.51 1.49 0.00; Pd 2.52 -1.48 0.00", "each Wyckoff site's energy over the lowest, with the quicker settings, eV": [["3f", 0.0], ["3g", 0.02]]}}, "on the Si site": {"solution energy, eV": {"against pure Si": {"r²SCAN": 1.54, "PBEsol": 2.04, "RPBE": 1.43, "optB86b-vdW": 1.68}, "Pd-rich": {"r²SCAN": -0.54, "PBEsol": -0.25, "RPBE": -0.55, "optB86b-vdW": -0.34}, "Si-rich": {"r²SCAN": 1.54, "PBEsol": 2.04, "RPBE": 1.43, "optB86b-vdW": 1.68}}, "agreement": "r²SCAN, PBEsol, RPBE and optB86b-vdW put its value against pure Si from 1.43 to 2.04 eV, a spread of 40% of r²SCAN's value.", "in r²SCAN": {"guest's nearest atoms' distances, Å": {"Pd": [2.51, 2.51, 2.51, 2.74, 2.74, 2.74, 2.82, 2.82, 2.83], "Si": [2.51]}, "guest's Bader charge, e": 0.14, "guest's Bader volume, Å³": 11.9, "guest's moment, μB": 0.0, "relaxation volume, Å³": 3.2, "those distances in the perfect crystal, Å": {"Pd": [2.41, 2.41, 2.41, 2.65, 2.65, 2.65, 2.65, 2.65, 2.65]}, "guest's distance from the site, Å": 0.17, "largest move of a host atom, Å": 0.82, "strain energy of the fixed cell, eV": 0.0, "atoms around the guest (x y z from it, Å)": "Pd 1.60 -1.93 -0.16; Si 0.00 0.00 2.51; Pd -2.47 -0.42 -0.15; Pd 0.88 2.35 -0.16; Pd -1.49 1.68 1.57; Pd -0.70 -2.14 1.56; Pd 2.21 0.46 1.57; Pd -0.70 -1.94 -1.92; Pd -1.33 1.57 -1.93; Pd 2.04 0.37 -1.93; Si 0.00 0.00 -3.49", "each Wyckoff site's energy over the lowest, with the quicker settings, eV": [["2c", 0.0], ["1b", 0.88]]}}, "added, as an interstitial": {"solution energy, eV": {"r²SCAN": 0.3, "PBEsol": 0.45, "RPBE": 0.27, "optB86b-vdW": 0.39}, "agreement": "r²SCAN, PBEsol, RPBE and optB86b-vdW put it from 0.27 to 0.45 eV, a spread of 60% of r²SCAN's value.", "in r²SCAN": {"form": "The guest lies off the sites, 1.75 Å from the nearest.", "guest's nearest atoms' distances, Å": {"Si": [2.39, 2.39], "Pd": [2.48, 2.48, 2.48, 2.89, 2.89, 2.89, 2.89, 2.89, 2.9]}, "guest's Bader charge, e": 0.04, "guest's Bader volume, Å³": 11.6, "guest's moment, μB": 0.0, "relaxation volume, Å³": 13.4, "atoms around the guest (x y z from it, Å)": "Si -0.01 0.00 -2.39; Si -0.01 0.00 2.39; Pd 2.41 -0.60 0.00; Pd -0.69 2.38 0.00; Pd -1.72 -1.79 0.00; Pd 1.49 1.76 -1.74; Pd 1.49 1.76 1.74; Pd 0.78 -2.17 -1.74; Pd 0.78 -2.17 1.74; Pd -2.28 0.41 -1.74; Pd -2.28 0.41 1.74", "strain energy of the fixed cell, eV": 0.07}}}, "compared": {"Pd-rich": {"lowest of these sites": {"r²SCAN": "Si site", "PBEsol": "Si site", "RPBE": "Si site", "optB86b-vdW": "Si site"}, "each route's highest saddle over the guest on its lowest site, eV": {"as an interstitial": {"r²SCAN": 2.71, "PBEsol": 2.78, "RPBE": 2.47, "optB86b-vdW": 2.61}, "by Pd vacancies": {"r²SCAN": 3.85, "PBEsol": 3.81, "RPBE": 3.6, "optB86b-vdW": 3.69}}, "lowest of these routes": {"r²SCAN": "as an interstitial", "PBEsol": "as an interstitial", "RPBE": "as an interstitial", "optB86b-vdW": "as an interstitial"}}, "Si-rich": {"lowest of these sites": {"r²SCAN": "Pd site", "PBEsol": "Pd site", "RPBE": "Pd site", "optB86b-vdW": "Pd site"}, "each route's highest saddle over the guest on its lowest site, eV": {"as an interstitial": {"PBEsol": 2.79, "RPBE": 2.08, "optB86b-vdW": 2.4}, "by Pd vacancies": {"r²SCAN": 1.41, "PBEsol": 1.52, "RPBE": 1.23, "optB86b-vdW": 1.46}}, "lowest of these routes": {"r²SCAN": "by Pd vacancies", "PBEsol": "by Pd vacancies", "RPBE": "by Pd vacancies", "optB86b-vdW": "by Pd vacancies"}}}, "notes_on_the_results": {"doubts": ["The route as an interstitial has doubts, which its own record lists."]}, "run_times": ["r²SCAN relaxation of the perfect supercell, in our DFT code (108 atoms): 83 s on 16 vCPUs (AMD EPYC).", "r²SCAN single points at the full cutoff, on the fine mesh with a search for lower electronic states, and on the coarse mesh, in our DFT code, 6 runs (108 to 109 atoms): 28 to 33 s each on one H100.", "single points in PBEsol, RPBE, optB86b-vdW, in our DFT code, 4 runs (108 to 109 atoms): 11 to 29 s each on one H100.", "relaxations of a reference crystal or molecule in each functional, in our DFT code, 8 runs (1 to 9 atoms): 6 to 83 s each on 8 vCPUs (AMD EPYC, Intel Xeon).", "a search for single sites' forms with the learned potential PET-OMat-S 1.0, which only proposes structures, 2 runs (108 atoms): 152 to 157 s each on 4 vCPUs (AMD EPYC).", "r²SCAN relaxations of one site, in our DFT code, 2 runs (108 atoms): 114 to 170 s each on 8 vCPUs (AMD EPYC).", "a search for forms and paths with the learned potential PET-OMat-S 1.0, which only proposes structures, 2 runs (109 atoms): 863 to 890 s each on 8 vCPUs (AMD EPYC, Intel Xeon).", "a stretch of the search for the lowest path, which is many r²SCAN relaxations and elastic bands, in our DFT code, 2 runs (109 atoms): 457 to 667 s each on one H100."]}